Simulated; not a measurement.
{"formula": "LaPuPd2As2O2", "space_group": "P4mm", "property": "altermagnetism and spin splitting", "method": {"name": "r²SCAN", "program": "dft", "known_error": "Its classing of a given order agreed with a second analysis for all 137 antiferromagnets in our tests, so it is as sure as the calculated order and structure."}, "notes": ["These values belong to the calculated collinear order, which may well not be the real one, and another order would have others.", "In the calculated order, spins are opposed in half of the Pu–Pu pairs at 4.15 Å and in all at 5.87 Å. The real crystal's pattern can be another.", "The values leave out spin–orbit coupling.", "The remaining notes are on the crystal's structure and ground state.", "A partly filled 5f shell has several states in r²SCAN, and a calculation can end in one that is up to 0.1 eV per atom above the lowest, with another gap and another ranking of the magnetic orders. In our tests, r²SCAN's volumes for metals with moments on plutonium ran from 6% too small to 10% too large.", "The moments on plutonium are the spins alone, without the orbital moment, which opposes the spin and is usually as large or larger. The real moments on plutonium, and their order, may be quite different, and in many such metals they vanish. With five 5f electrons plutonium's real moment is about 1 μB at most, and with six it is zero, so a larger spin here doesn't mean a larger real moment.", "DFT can miss strong correlation in the 5f bands of plutonium, so the real states at the Fermi level may be quite different.", "r²SCAN can give a metal moments that are too large, or that the real one lacks, and can choose the wrong order."], "caution": "The crystal's structure or ground state is in some doubt; see the notes after the results.", "values": {"is_altermagnet": false, "largest_spin_moment_within_a_sphere_μB": 4.35}, "structure": {"cell": {"a": 4.153, "c": 8.314}, "sites": [["La", "1a", 0, 0, 0], ["Pu", "1b", 0.5, 0.5, 0.2795], ["Pd", "2c", 0.5, 0, 0.6266], ["As", "1a", 0, 0, 0.4608], ["As", "1b", 0.5, 0.5, 0.7924], ["O", "2c", 0.5, 0, 0.1412]], "relaxed_in": "r²SCAN", "starting_structure": "a calculated one from the Open Quantum Materials Database"}, "ground_state": {"method": "r²SCAN", "program": "dft", "energy_above_hull_meV_per_atom": 38, "magnetic_order": "antiferromagnetic", "kind_of_order_is_decided_in_this_method": false}, "notes_on_the_results": {"notes": ["It isn't an altermagnet, since a translation takes one spin's atoms to the other's, which makes the two spins' bands the same at every k-point. None of the orders that were searched is one.", "The remaining notes are on the crystal's structure and ground state.", "The magnetic order is undecided, since the lowest states are too close to rank with confidence.", "Spin–orbit coupling takes the ground state's density of states at the Fermi level from 0.62 to 0.49 per eV per atom."]}}